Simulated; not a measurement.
{"subject": "Segregation of Cl to the coincidence interface of Cu(111) with β-Si3N4(0001)", "series": ["Guests at the coincidence interface of Cu(111) with β-Si3N4(0001), in which the guest changes", "Cl at the interfaces of Cu (fcc), in which the other material or the faces that meet changes"], "method": "Plane-wave PAW r²SCAN, at a cutoff of 510 eV, with no spin–orbit coupling, zero-point energy or entropy. The periodic cell has 116 sites and one guest for every 0.50 nm² of the interface, 7.6 Å from its images. Its size is fixed, and its second interface, whose atoms are held, is 14.0 Å away across the Cu. The learned potential PET-MAD proposed forms at the interface from 58 starts. r²SCAN relaxed 7 of those forms, mostly the likeliest to be lowest. The perfect crystal, in a cell of 108 sites, was searched likewise. The starts had the guest both on sites and in holes, and an atom that it replaces goes to the perfect crystal. A guest beside a vacancy wasn't tried, and a large one may lie lower there. Nor was it tried on the sites of the Si3N4 or inside that, where it may lie lower. Relaxations ran to 0.015 eV/Å, looser than the program's default, on 6 k-points with a Gaussian smearing of 0.25 eV. Each energy is a single point on 42 k-points, at a smearing of 0.15 eV, with a search for lower electronic states, extrapolated to no smearing. In those the program solves a few k-points and interpolates to the rest, which isn't its default, and the search's trials take a coarser mesh. The other cells' meshes are about as dense. The other methods are such single points on r²SCAN's lowest structures, scaled to their own volume of Cu: PBEsol (480 eV, lengths × 0.9964) and RPBE (480 eV, lengths × 1.0269). Neighbours are an element's atoms up to 1.25 times as far as its nearest. A segregation energy is a form's energy less that of the guest's lowest form in the perfect crystal, so a negative one means that the interface binds it. Whether the guest would dissolve or precipitate isn't tested.", "known_errors": "In our tests on 6 cases at interfaces, twice the area moved the lowest segregation energy by 0.04 eV on average (8% of the mean size, and at most 0.11 eV), and the change in the work of separation by 0.07 eV on average (8% of the mean size, and at most 0.18 eV). Harder searches on other potentials found a form over 0.05 eV lower, in the bulk or at the interface, in none of 20 random cases, and on the faces in 4 of 20. None of those tests had a compound wire or SiO2. ", "lab_check": "Too few measurements could be compared to pass or fail our segregation energies at interfaces. Against the only one, a loosely measured enthalpy at Al's interface with Al₂O₃, r²SCAN bound the guest too weakly, by 57% of the measured size.", "clean_interface": {"method": "r²SCAN", "surface_cells_of_wire_and_partner": [9, 1], "angle_between_their_shortest_lattice_vectors_deg": 0.0, "wire_strain_percent": 0, "partner_principal_strains_percent": [-0.3, -0.3], "wire_thickness_A": 14.0, "partner_thickness_A": 11.8, "wire_atoms_in_a_full_layer": 9, "wire_atoms_added_at_the_interface": -3, "wires_outer_layers": [{"atoms": 6, "spacing_from_the_partners_first_layer_A": 1.36}], "pairs_across_the_interface": {"Cu-N": {"shortest_A": 2.0, "within_2.44_A": {"pairs_per_nm2": 12.0, "mean_A": 2.01}}, "Cu-Si": {"shortest_A": 2.43, "within_2.92_A": {"pairs_per_nm2": 12.0, "mean_A": 2.51}}}, "work_of_separation_J_m2": 2.74, "parted_face": "The faces keep the interface's own arrangement or number of atoms, so they aren't both perfect.", "work_of_adhesion_against_a_perfect_face_J_m2": 2.17, "work_of_parting_one_layer_within_the_wire_J_m2": 2.68, "found_by": "learned potentials' searches over translations and the number of the wire's atoms, with the lowest forms relaxed in r²SCAN. The orientation and termination were chosen, and the interface was kept sharp."}, "in_the_perfect_crystal": [{"form": "in place of Cu", "r²SCAN": {"site_without_the_guest": {"neighbours": "12 Cu at a mean 2.53 Å", "Voronoi_volume_A3": 11.4}, "guest_to_neighbours_A": {"Cu": [2.61, 2.61, 2.61, 2.61, 2.61, 2.61, 2.61, 2.61, 2.61, 2.62, 2.62, 2.62]}, "guest_Voronoi_volume_A3": 12.6, "largest_move_of_the_host_A": 0.09, "guest_Bader_charge_e": -0.61}}], "at_the_interface": [{"form": "in place of Cu, 0.8 Å from the plane", "such_places_per_nm2": 6.02, "r²SCAN": {"site_without_the_guest": {"neighbours": "1 N at a mean 2.01 Å, 7 Cu at a mean 2.57 Å and 3 Si at a mean 2.94 Å", "Voronoi_volume_A3": 12.8}, "guest_off_that_site_A": 1.02, "guest_to_neighbours_A": {"Si": [2.14], "Cu": [2.28, 2.32, 2.75], "N": [2.82, 2.84, 3.0, 3.06, 3.24]}, "guest_Voronoi_volume_A3": 15.8, "largest_move_of_the_host_A": 0.53, "guest_Bader_charge_e": -0.75, "segregation_energy_eV": -1.59}}, {"form": "in place of Cu, 2.2 Å from the plane (the roomiest site)", "such_places_per_nm2": 6.02, "r²SCAN": {"site_without_the_guest": {"neighbours": "10 Cu at a mean 2.51 Å", "Voronoi_volume_A3": 13.0}, "guest_off_that_site_A": 0.76, "guest_to_neighbours_A": {"Cu": [2.27, 2.3, 2.56, 2.56, 2.71], "N": [2.98, 3.52]}, "guest_Voronoi_volume_A3": 15.2, "largest_move_of_the_host_A": 0.21, "guest_Bader_charge_e": -0.6, "segregation_energy_eV": -1.53}}, {"form": "in place of Cu, 0.8 Å from the plane", "such_places_per_nm2": 6.02, "r²SCAN": {"site_without_the_guest": {"neighbours": "1 N at a mean 2.00 Å, 7 Cu at a mean 2.52 Å and 2 Si at a mean 2.69 Å", "Voronoi_volume_A3": 12.2}, "guest_off_that_site_A": 1.04, "guest_to_neighbours_A": {"Si": [2.11], "Cu": [2.23, 2.33, 2.7, 2.77], "N": [2.81, 2.85, 3.04, 3.05, 3.47]}, "guest_Voronoi_volume_A3": 14.5, "largest_move_of_the_host_A": 0.41, "guest_Bader_charge_e": -0.78, "segregation_energy_eV": -1.2}}, {"form": "near a site of Cu, whose atom it has pushed into a hole, 0.8 Å from the plane", "such_places_per_nm2": 6.02, "r²SCAN": {"site_without_the_guest": {"neighbours": "1 N at a mean 2.00 Å, 7 Cu at a mean 2.52 Å and 2 Si at a mean 2.69 Å", "Voronoi_volume_A3": 12.2}, "guest_off_that_site_A": 0.89, "guest_to_neighbours_A": {"Si": [2.1], "Cu": [2.3, 2.36, 2.74, 2.74, 2.85], "N": [2.79, 2.84, 3.03, 3.11]}, "guest_Voronoi_volume_A3": 14.7, "largest_move_of_the_host_but_for_the_pushed_atom_A": 0.42, "guest_Bader_charge_e": -0.79, "segregation_energy_eV": -0.74}}, {"form": "near a site of Cu, whose atom it has pushed into a hole, 0.7 Å from the plane", "such_places_per_nm2": 6.02, "r²SCAN": {"site_without_the_guest": {"neighbours": "1 N at a mean 2.01 Å, 7 Cu at a mean 2.57 Å and 3 Si at a mean 2.94 Å", "Voronoi_volume_A3": 12.8}, "guest_off_that_site_A": 0.99, "guest_to_neighbours_A": {"Si": [2.13], "Cu": [2.27, 2.54, 2.55, 2.72], "N": [2.82, 2.85, 2.93, 3.03, 3.25]}, "guest_Voronoi_volume_A3": 14.9, "largest_move_of_the_host_but_for_the_pushed_atom_A": 0.54, "guest_Bader_charge_e": -0.77, "segregation_energy_eV": -0.68}}, {"form": "interstitial, 1.0 Å from the plane", "such_places_per_nm2": 6.02, "r²SCAN": {"nearest_site_of_the_clean_cell_A": 1.75, "guest_to_neighbours_A": {"Si": [2.13], "Cu": [2.23, 2.31, 2.33, 2.45], "N": [2.73, 2.84, 3.16, 3.29, 3.38]}, "guest_Voronoi_volume_A3": 13.0, "largest_move_of_the_host_A": 0.54, "guest_Bader_charge_e": -0.8, "segregation_energy_eV": -0.55}}, {"form": "in place of Cu, 2.7 Å from the plane (the tightest site)", "such_places_per_nm2": 6.02, "r²SCAN": {"site_without_the_guest": {"neighbours": "12 Cu at a mean 2.53 Å", "Voronoi_volume_A3": 11.4}, "guest_off_that_site_A": 0.54, "guest_to_neighbours_A": {"Cu": [2.28, 2.31, 2.44, 2.46, 2.5, 2.64, 2.7, 2.76, 2.83]}, "guest_Voronoi_volume_A3": 12.7, "largest_move_of_the_host_A": 0.31, "guest_Bader_charge_e": -0.62, "segregation_energy_eV": -0.12}}], "lowest_form": {"segregation_energy_eV": {"r²SCAN": -1.59, "RPBE": -1.67}, "agreement": "The methods agree on the sign. In r²SCAN and RPBE the interface binds the guest. They span 0.08 eV, or 5% of the largest."}, "cohesion": {"method": "The cell is parted between its two materials by 13 Å of vacuum, with a dipole correction, and relaxed. The change in the work of separation is the guest's energy on the faces less that in its lowest form at the interface (Rice and Wang's measure), so a positive one strengthens it and a negative one embrittles it. This is ideal brittle parting, with no plasticity, and it matters only as far as the guest gathers there. r²SCAN relaxed 6 of the potential's forms on the faces. Some places that would also draw an added Cu atom out of the perfect crystal aren't counted for an added guest. The two materials stay joined at the cell's second interface.", "lab_check": "This sort missed its lab check, of the sign of a guest's effect on adhesion. With the guest in the lowest form that counted on either face, r²SCAN (in some cases r²SCAN+rVV10) had the right sign in 12 of 13 cases where it lowers a measured adhesion, and in 6 of 11 where it raises one (3 of 11 before we found values on oxides' faces unsound, and stopped counting them). With the guest kept on the wire's face those were 9 of 13 and 9 of 11. Most of the measurements are loose, and a bare face can be far more reactive than a real one.", "doubts": ["Some of these results are doubtful; see the notes after them."], "with_the_guest_on_the_face_of_the_wire": {"form": "added, 1.8 Å beyond the outermost plane of the face of Cu", "r²SCAN": {"guest_to_neighbours_A": {"Cu": [2.32, 2.32, 2.32]}, "largest_move_of_the_host_A": 0.11, "guest_Bader_charge_e": -0.57, "change_in_work_function_eV": 0.35, "segregation_energy_eV": -4.31}, "change_in_work_of_separation_eV_per_guest": {"r²SCAN": -2.72, "RPBE": -2.19}, "at_this_coverage": {"r²SCAN": {"J_m2": -0.87, "percent_of_the_clean_work": -31.9}}, "agreement": "The methods agree on the sign. In r²SCAN and RPBE it lowers the work of separation of the interface. They span 0.53 eV, or 19% of the largest."}, "with_the_guest_on_the_face_of_the_other_material": {"form": "added, 1.6 Å beyond the outermost plane of the face of Si3N4", "r²SCAN": {"guest_to_neighbours_A": {"Si": [2.02]}, "largest_move_of_the_host_A": 0.39, "guest_Bader_charge_e": -0.77, "change_in_work_function_eV": 1.27, "segregation_energy_eV": -3.53}, "change_in_work_of_separation_eV_per_guest": {"r²SCAN": -1.93, "RPBE": -1.68}, "at_this_coverage": {"r²SCAN": {"J_m2": -0.62, "percent_of_the_clean_work": -22.7}}, "agreement": "The methods agree on the sign. In r²SCAN and RPBE it lowers the work of this parting, which isn't the easiest. They span 0.25 eV, or 13% of the largest."}, "notes_on_the_results": {"doubts": ["The clean Cu parts more easily within itself, so this isn't where the joint would break, and its own atoms may also gain by staying on the other face.", "So its faces are metastable, and the value of a guest that disturbs them is unsure by up to about 0.7 eV.", "The bare Si3N4 is rough and soft. "]}}, "structure": {"about": "The lowest form at the interface, relaxed in r²SCAN, in Å, from the guest outwards. The interface is normal to z.", "cell": [[7.585, 0.0, 0.0], [-3.792, 6.569, 0.0], [0.0, 0.0, 25.863]], "atoms": "Cl 0.00 0.00 0.00; Si -1.34 0.18 1.66; Cu -0.23 -2.26 -0.09; Cu -0.24 0.89 -2.13; Cu 1.07 -1.40 -2.11; N -1.55 1.85 1.45; N 1.25 1.99 1.58; Cu -1.52 -1.39 -2.05; N 0.92 -2.42 1.50; N -0.46 -0.38 3.00; Cu 2.34 0.81 -2.01; Cu 2.34 -2.18 0.04; N -2.80 -0.64 1.49; Cu 2.41 2.25 0.06; Si -0.16 2.93 1.54; Si 0.93 -1.43 2.91; Cu -2.76 0.84 -2.08; N 2.29 -0.36 2.82; Cu 1.02 3.04 -1.96; Si 2.06 1.37 2.93; Cu -3.86 0.23 0.03; Cu -1.50 3.03 -2.04; Cu -0.23 -0.60 -4.09; Cu 3.55 -1.34 -1.97; Si -3.18 2.45 1.51; Cu 1.06 1.61 -4.05; Cu -1.50 1.61 -4.08; Si -1.30 0.08 4.45; Cu 2.30 -0.59 -4.09; N 1.28 1.81 4.42; Cu -2.76 -0.61 -4.08; Si 3.87 -1.05 2.94; N -1.50 1.79 4.41; N 0.88 -2.36 4.39; Cu 1.02 -2.80 -4.11; Cu -1.50 -2.79 -4.08; Cu 4.78 -2.12 0.05; Si -0.12 2.83 4.43; N -2.88 -0.63 4.41; N -3.92 1.99 3.00; Cu -4.03 2.96 -2.04; N 3.61 -2.75 3.03; N -0.49 -0.43 5.88; Si -3.08 2.48 4.42; Cu -4.02 1.59 -4.12; Cu 3.57 -2.78 -4.07; Si 0.91 -1.44 5.86; Cu 1.03 0.17 -6.14; N 2.30 -0.41 5.84; Cu -1.49 0.18 -6.13; Si 2.09 1.31 5.85; Cu -0.23 -2.02 -6.13; Cu -0.23 2.36 -6.12; Cu 2.30 -2.03 -6.14; Cu 2.30 2.36 -6.13; Cu 3.57 0.17 -6.14; Si 3.88 -1.09 5.86; Cu -2.75 2.35 -6.15; N -3.91 2.02 5.87; Si -1.30 0.05 7.34; N 3.70 -2.81 5.89; N 1.29 1.78 7.31; N -1.50 1.77 7.33; N 0.89 -2.40 7.30; Si -0.11 2.80 7.33; N -2.88 -0.65 7.32; Cu 4.83 -2.02 -6.12; Cu -0.24 0.94 -8.20; Si -3.08 2.45 7.32; Cu 1.03 -1.26 -8.18; Cu -1.49 -1.24 -8.16; Cu 2.30 0.94 -8.17; Cu -2.74 0.95 -8.21; Cu 1.03 3.13 -8.16; N -0.49 -0.45 8.78; Cu -1.49 3.10 -8.22; Si 0.91 -1.46 8.76; Cu 3.57 -1.26 -8.18; N 2.30 -0.43 8.78; Si 2.10 1.28 8.75; Cu -4.02 3.12 -8.16; Si 3.88 -1.12 8.76; N -3.90 1.99 8.77; N 3.70 -2.84 8.78; Cu -0.23 -0.47 -10.22; Si -1.28 0.03 10.25; Cu 1.00 1.73 -10.20; N 1.28 1.76 10.20; Cu 2.30 -0.49 -10.19; N 0.90 -2.43 10.20; N -1.49 1.74 10.28; Cu -2.71 -0.47 -10.20; N -2.87 -0.67 10.20; Cu -1.49 -2.67 -10.16; Si -0.12 2.78 10.25; Cu 1.03 -2.73 -10.22; Cu -1.49 1.70 -10.49; Si -3.08 2.42 10.25; Cu -4.01 1.70 -10.22; Cu 3.56 -2.69 -10.23; N -0.48 -0.46 11.68; Si 0.88 -1.49 11.64; N 2.30 -0.45 11.64; Si 2.10 1.31 11.64; Cu 1.03 0.40 -12.19; Cu -0.22 -1.96 -12.17; Si 3.92 -1.15 11.64; N -3.91 1.96 11.68; Cu 2.20 -1.97 -12.19; N 3.70 -2.84 11.68; Cu -2.71 -1.87 -12.17; Cu 2.25 2.50 -12.17; Cu -1.43 0.21 -12.55; Cu -3.92 0.23 -12.19; Cu -0.20 2.57 -12.55; Cu -2.85 2.45 -12.55"}, "notes_on_the_results": {"doubts": ["In PBEsol, at the interface, there's no value. Another form or spin state lies over 0.05 eV below r²SCAN's lowest there, in that method."]}, "run_times": ["relaxations with the learned potential PET-MAD, which propose the guest's sites, 3 runs (108 to 116 atoms): 149 to 438 s each on 16 vCPUs (AMD EPYC).", "r²SCAN relaxation, 23 runs (108 to 117 atoms): 95 to 471 s each on 8 vCPUs (AMD EPYC, Intel Xeon).", "r²SCAN single point, with a search for lower electronic states, in the DFT code, 8 runs (108 to 117 atoms): 29 to 62 s each on one H200.", "PBEsol stresses of the perfect crystal, for its lattice, in the DFT code (1 atoms): 4 s on 16 vCPUs (AMD EPYC).", "PBEsol single point, with a search for lower electronic states, in the DFT code, 5 runs (108 to 117 atoms): 22 to 33 s each on one H200.", "RPBE stresses of the perfect crystal, for its lattice, in the DFT code (1 atoms): 5 s on 16 vCPUs (AMD EPYC).", "RPBE single point, with a search for lower electronic states, in the DFT code, 5 runs (108 to 117 atoms): 23 to 34 s each on one H200.", "RPBE single point, with a search for lower electronic states, in the DFT code (108 atoms): 30 s on one H100.", "r²SCAN single point, with a search for lower electronic states, in the DFT code, 8 runs (116 to 117 atoms): 502 to 1,250 s each on 16 vCPUs (AMD EPYC, Intel Xeon).", "PBEsol single point, with a search for lower electronic states, in the DFT code, 2 runs (116 to 117 atoms): 370 to 479 s each on 16 vCPUs (AMD EPYC).", "RPBE single point, with a search for lower electronic states, in the DFT code, 2 runs (116 to 117 atoms): 348 to 689 s each on 16 vCPUs (Intel Xeon).", "r²SCAN relaxation (117 atoms): 1,098 s on 16 vCPUs (Intel Xeon).", "PBEsol single point, with a search for lower electronic states, in the DFT code (116 atoms): 34 s on one H100."]}